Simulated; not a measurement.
{"formula": "ScHf2Zr7", "space_group": "Immm", "property": "relaxed structure and formation energy", "method": {"name": "r²SCAN", "program": "dft", "known_error": "On alloys and other crystals with few anions or none in our tests, it missed measured formation enthalpies by 0.05 eV per atom and volumes by 1.5% on average. Its competing phases and elements may have used any of our builds. Put on one zero, their energies agreed within 0.13 meV per atom in nine of ten, but about one magnetic run in fifty ended in another state."}, "notes": ["A learned potential took the relaxation's first steps, and DFT finished it. No distortion of lower symmetry was looked for, except any that an order of spins or orbitals brings, so the crystal may be unstable against one.", "The values with spin–orbit coupling rest on a further run, with no atom moved. All the others leave it out.", "The hull is built from a list of measured and predicted phases of these elements, in the same method. Most of those were relaxed by a learned potential and then loosely by DFT, which in a few left the potential's cell as it was.", "In our tests the cohesive energies of 22 transition metals missed by 0.4 eV per atom on average, and a compound carries its elements' errors in proportion.", "The states at the Fermi level are averaged over about 0.1 eV.", "A label such as Zr1 counts that element's sites, in the structure's order.", "The formation energy is relative to hcp Sc (ferromagnetic in r²SCAN, unlike the real metal; the moments lower that metal by about 40 meV per Sc atom), hcp Hf and ω-Zr (lower in r²SCAN than its usual form).", "Our list of phases has no other structure of this formula, so none was compared."], "structure": {"cell": {"a": 4.942, "b": 6.292, "c": 14.886}, "sites": [["Sc", "2a", 0, 0, 0], ["Hf", "4j", 0.5, 0, 0.2958], ["Zr", "2d", 0.5, 0, 0.5], ["Zr", "4i", 0, 0, 0.2031], ["Zr", "8l", 0, 0.2468, 0.3955]], "relaxed_in": "r²SCAN", "before_relaxation": {"source": "a calculated one from the Alexandria database", "space_group": "Immm", "cell": {"a": 4.934, "b": 6.275, "c": 14.918}, "sites": [["Sc", "2a", 0, 0, 0], ["Hf", "4j", 0.5, 0, 0.2974], ["Zr", "2d", 0.5, 0, 0.5], ["Zr", "4i", 0, 0, 0.2017], ["Zr", "8l", 0, 0.2468, 0.3954]]}}, "values": {"formation_energy_eV_per_atom": 0.055, "energy_above_hull_meV_per_atom": 80, "cohesive_energy_eV_per_atom": 5.6, "band_gap_eV": 0.0, "states_at_fermi_level_per_eV_per_atom": 0.94, "unenhanced_sommerfeld_coefficient_mJ_per_K2_per_mol_of_atoms": 2.21, "density_g_per_cm3": 7.47, "volume_Å3_per_atom": 23.14, "magnetic_order": "none", "formation_energy_with_spin_orbit_eV_per_atom": 0.055, "band_gap_with_spin_orbit_eV": 0.0, "states_at_fermi_level_with_spin_orbit_per_eV_per_atom": 0.94, "dimensions_of_bonding": 3, "is_polar": false, "nearest_neighbours_Å": {"Hf–Zr": 2.83, "Sc–Zr": 3.02, "Zr–Zr": 3.11}, "neighbours": {"Sc": "12 Zr (2 at 3.02, 2 at 3.15 and 8 at 3.33 Å) [cuboctahedron]", "Hf": "11 Zr at 2.83 to 3.27 Å", "Zr1": "2 Hf at 3.04 Å, 2 Sc at 3.15 Å and 8 Zr at 3.31 Å [cuboctahedron]", "Zr2": "4 Hf (2 at 2.83 and 2 at 3.15 Å), 1 Sc at 3.02 Å and 6 Zr (2 at 3.26 and 4 at 3.29 Å)", "Zr3": "8 Zr at 3.11 to 3.31 Å, 3 Hf (1 at 3.26 and 2 at 3.27 Å) and 2 Sc at 3.33 Å"}, "lowest_mixture_of_other_formulas": [{"formula": "HfZr2", "space_group": "P6/mmm", "share_of_atoms": 0.6, "formation_energy_eV_per_atom": -0.03, "structure_is_from": "OQMD"}, {"formula": "ScZr8", "space_group": "P6/mmm", "share_of_atoms": 0.338, "formation_energy_eV_per_atom": -0.02, "structure_is_by_analogy": true}, {"formula": "Sc", "share_of_atoms": 0.062}], "energy_above_that_mixture_meV_per_atom": 80}, "notes_on_the_results": {"notes": ["No lower state came from starting with parallel or opposed spins."]}, "run_times": {"relaxation_and_ground_state": ["The learned potential PET-MAD, first guess at the structure, which DFT may not use (10 atoms): 11 s on 4 vCPUs (Intel Xeon).", "r²SCAN single point, 13 runs (10 atoms): from 7 s (144 k-points, light settings) to 27 s (48 k-points, spin-polarised) on 4 vCPUs (AMD EPYC), summing to 4.8 min.", "r²SCAN single point (10 atoms, 144 k-points, spin-polarised, light settings): 22 s on 16 vCPUs (Intel Xeon).", "r²SCAN relaxation (10 atoms, 200 k-points, 6 steps): 16 s on 16 vCPUs (AMD EPYC).", "r²SCAN single point with band energies (10 atoms, 200 k-points, bands at 171 k-points): 11 s on 16 vCPUs (AMD EPYC).", "r²SCAN single point with density of states (10 atoms, 72 k-points, 576-point k-mesh for the density of states): 12 s on 16 vCPUs (AMD EPYC).", "r²SCAN+SOC single point with density of states (10 atoms, 72 k-points, 576-point k-mesh for the density of states): 25 s on 16 vCPUs (AMD EPYC).", "Together these used 43 vCPU-minutes."]}}